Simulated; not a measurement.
{"formula": "TiRhIrGe", "space_group": "I-4m2", "property": "relaxed structure and formation energy", "method": {"name": "r²SCAN", "program": "dft", "known_error": "On alloys and other crystals with few anions or none in our tests, it missed measured formation enthalpies by 0.05 eV per atom and volumes by 1.5% on average. Its competing phases and elements may have used any of our builds. Put on one zero, their energies agreed within 0.13 meV per atom in nine of ten, but about one magnetic run in fifty ended in another state."}, "notes": ["A learned potential took the relaxation's first steps, and DFT finished it. No distortion of lower symmetry was looked for, except any that an order of spins or orbitals brings, so the crystal may be unstable against one.", "The values with spin–orbit coupling rest on a further run, with no atom moved. All the others leave it out.", "The hull is built from a list of measured and predicted phases of these elements, in the same method. Most of those were relaxed by a learned potential and then loosely by DFT, which in a few left the potential's cell as it was.", "In our tests the cohesive energies of 22 transition metals missed by 0.4 eV per atom on average, and a compound carries its elements' errors in proportion.", "The states at the Fermi level are averaged over about 0.1 eV.", "The formation energy is relative to ω-Ti (lower in r²SCAN than its usual form), fcc Rh, fcc Ir and diamond Ge.", "Our list of phases has no other structure of this formula, so none was compared."], "structure": {"cell": {"a": 3.969, "c": 7.226}, "sites": [["Ti", "2a", 0, 0, 0], ["Rh", "2c", 0, 0.5, 0.25], ["Ir", "2d", 0, 0.5, 0.75], ["Ge", "2b", 0, 0, 0.5]], "relaxed_in": "r²SCAN", "before_relaxation": {"source": "a calculated one from the Alexandria database", "space_group": "I-4m2", "cell": {"a": 3.999, "c": 7.286}, "sites": [["Ti", "2a", 0, 0, 0], ["Rh", "2c", 0, 0.5, 0.25], ["Ir", "2d", 0, 0.5, 0.75], ["Ge", "2b", 0, 0, 0.5]]}}, "values": {"formation_energy_eV_per_atom": -0.77, "energy_above_hull_meV_per_atom": 20, "cohesive_energy_eV_per_atom": 6.05, "band_gap_eV": 0.0, "states_at_fermi_level_per_eV_per_atom": 0.18, "unenhanced_sommerfeld_coefficient_mJ_per_K2_per_mol_of_atoms": 0.43, "density_g_per_cm3": 12.13, "volume_Å3_per_atom": 14.23, "magnetic_order": "none", "formation_energy_with_spin_orbit_eV_per_atom": -0.76, "band_gap_with_spin_orbit_eV": 0.0, "states_at_fermi_level_with_spin_orbit_per_eV_per_atom": 0.17, "dimensions_of_bonding": 3, "is_polar": false, "nearest_neighbours_Å": {"Rh–Ge": 2.68, "Ti–Ir": 2.68, "Ti–Rh": 2.68}, "neighbours": {"Ti": "4 Rh at 2.68 Å, 4 Ir at 2.68 Å and 4 Ge at 2.81 Å [cuboctahedron]", "Rh": "4 Ti at 2.68 Å, 4 Ge at 2.68 Å and 4 Ir at 2.81 Å [cuboctahedron]", "Ir": "4 Ti at 2.68 Å, 4 Ge at 2.68 Å and 4 Rh at 2.81 Å [cuboctahedron]", "Ge": "4 Rh at 2.68 Å, 4 Ir at 2.68 Å and 4 Ti at 2.81 Å [cuboctahedron]"}, "shortest_distances_of_other_pairs_Å": {"Ti–Ti": 3.97, "Rh–Rh": 3.97, "Ir–Ir": 3.97, "Ge–Ge": 3.97}, "lowest_mixture_of_other_formulas": [{"formula": "Ti2Ir5Ge", "space_group": "Pbam", "share_of_atoms": 0.4, "formation_energy_eV_per_atom": -0.794, "structure_is_from": "Alexandria"}, {"formula": "TiRhGe", "space_group": "Ima2", "share_of_atoms": 0.3, "formation_energy_eV_per_atom": -0.833, "structure_is_from": "the Materials Project"}, {"formula": "Rh2TiGe", "space_group": "I4/mmm", "share_of_atoms": 0.2, "formation_energy_eV_per_atom": -0.831, "structure_is_from": "OQMD"}, {"formula": "RhGe", "space_group": "Pnma", "share_of_atoms": 0.1, "formation_energy_eV_per_atom": -0.558, "structure_is_from": "the Materials Project"}], "energy_above_that_mixture_meV_per_atom": 20}, "notes_on_the_results": {"notes": ["No lower state came from starting with parallel spins.", "Its electrons could fill whole bands, but these overlap the next by at least 0.76 eV."]}, "run_times": {"relaxation_and_ground_state": ["The learned potential PET-MAD, first guess at the structure, which DFT may not use (4 atoms): 14 s on 4 vCPUs (AMD EPYC).", "r²SCAN single point, 4 runs (4 atoms): from 7 s (144 k-points, spin-polarised) to 9 s (600 k-points, spin-polarised, light settings) on 4 vCPUs (AMD EPYC), summing to 32 s.", "r²SCAN relaxation (4 atoms, 9×9×9 k-mesh, 5 steps): 13 s on 4 vCPUs (AMD EPYC).", "r²SCAN relaxation (4 atoms, 3,888 k-points, 4 steps): 12 s on 16 vCPUs (AMD EPYC).", "r²SCAN single point with band energies (4 atoms, 800 k-points, bands at 301 k-points): 17 s on 4 vCPUs (AMD EPYC).", "r²SCAN single point with density of states (4 atoms, 15×15×15 k-mesh): 25 s on 4 vCPUs (AMD EPYC).", "r²SCAN+SOC single point with density of states (4 atoms, 15×15×15 k-mesh): 30 s on 16 vCPUs (AMD EPYC).", "Together these used 18 vCPU-minutes."]}}